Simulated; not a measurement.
{"formula": "Mg3Hf2In3", "space_group": "Pmmm", "property": "plasma frequency and Fermi velocity", "method": {"name": "r²SCAN", "program": "The DFT code and BoltzTraP2 26.3.1", "known_error": "In our tests on 28 metals, its plasma frequencies missed the measured ones by 13% in the median and were mostly too high, most of all in the magnets Fe and FeSn, at 1.7 and 2.6 times the measured."}, "notes": ["BoltzTraP2 interpolated the bands from 544 irreducible k-points. The sums over the Fermi surface are at 300 K, without spin–orbit coupling. The plasma frequency is Drude's, unscreened. All electrons are taken to have one mean free path λ, which isn't calculated. Correlations that make electrons heavier are left out."], "values": {"plasma_frequency_eV": 4.45, "rms_fermi_velocity_1e5_m_per_s": 6.74, "resistivity_times_mean_free_path_1e-16_ohm_m2": 18.1, "lowest_plasma_frequency_eV": 4.33, "highest_plasma_frequency_eV": 4.59, "resistivity_times_mean_free_path_along_best_axis_1e-16_ohm_m2": 15.5, "resistivity_times_mean_free_path_along_worst_axis_1e-16_ohm_m2": 21.8}, "structure": {"cell": {"a": 4.392, "b": 4.45, "c": 8.616}, "sites": [["Mg", "1a", 0, 0, 0], ["Mg", "2s", 0.5, 0, 0.246], ["Hf", "2r", 0, 0.5, 0.2542], ["In", "1c", 0, 0, 0.5], ["In", "1f", 0.5, 0.5, 0], ["In", "1h", 0.5, 0.5, 0.5]], "relaxed_in": "r²SCAN", "starting_structure": "a calculated one from the Alexandria database"}, "ground_state": {"method": "r²SCAN", "program": "dft", "energy_above_hull_meV_per_atom": 5, "magnetic_order": "none"}, "notes_on_the_results": {"notes": ["The plasma frequency is 4.59 eV along b, 4.42 along a and 4.33 along c, with a root mean square of 4.45. On their own k-mesh, these sums have 0.35 states per eV and atom at the Fermi level.", "The resistivity times λ is 15.5 × 10⁻¹⁶ Ω m² along b, 18.1 along a and 21.8 along c, with a harmonic mean of 18.1."]}, "run_times": {"this_property": ["r²SCAN single point with band energies (8 atoms, 280 k-points, bands at 92 k-points): 24 s on 4 vCPUs (AMD EPYC).", "r²SCAN single point with band energies, 4 runs (8 atoms, 280 k-points): from 12 s (bands at 216 k-points) to 18 s (bands at 320 k-points) on 16 vCPUs (AMD EPYC), summing to 61 s.", "BoltzTraP2, band interpolation and Boltzmann transport, 3 runs (8 atoms, 5 bands): from 6 s (92 irreducible k-points) to 7 s (544 irreducible k-points) on 4 vCPUs (AMD EPYC), summing to 19 s.", "Together these used 19 vCPU-minutes."]}}